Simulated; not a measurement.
{"formula": "GaF3", "space_group": "R-3c", "property": "point defect", "of": {"defect": "Si on Ga's site"}, "method": {"name": "r²SCAN supercell at one k-point, searched from several starting structures in PBEsol, relaxed in VASP, given its energies by single points in our DFT code, corrected for its size, and set against HSE06's band edges", "program": "VASP 6.6.1 for the supercells' structures, with our DFT code for their energies, our DFT code for the band edges and the permittivity, and pydefect 0.10.1 for the correction", "known_error": "Twenty donors' levels were 0.15 eV from measured ones on average, but the seven deeper than 0.1 eV were 0.4 off and the worst 1.4; formation energies were 0.5 eV off for Schottky and Frenkel pairs, nearly all in halides, and a like calculation of neutral oxygen vacancies was 0.8 eV off. All those tests but the oxygen vacancies' had VASP's energies for the supercells, and not our DFT code's. The cells weren't relaxed again in our DFT code, which would usually change the energies only slightly. A capture's relaxation and emission peak are more sensitive to that."}, "notes": ["Charges from +1 to −1 were calculated, in a supercell of 64 atoms whose images lie 9.9 Å apart. There, at one mean-value k-point, away from Γ, VASP relaxed nine defect structures with PBEsol, and then, with r²SCAN, the best at each charge that the defect held. A relaxation stops, often at its first step in the second functional, once it is predicted to gain under 4 meV more in the first or 8 meV in the second, and that gain is counted. One that runs out of steps may have up to 50 meV left. The size correction (after Kumagai and Oba) uses a static permittivity of 5.8 to 6.6 by axis.", "The remaining notes are on the crystal's structure and ground state.", "The gap of a halide in r²SCAN is typically 25 to 35% too narrow, by our tests."], "caution": "Some of these results are doubtful; see the notes after them.", "values": {"host_band_gap_eV": 7.75, "stable_charges": [1, 0], "further_charges_may_be_stable": true, "transition_levels": [{"charges": "+1/0", "above_valence_band_eV": 7.04, "below_conduction_band_eV": 0.71, "kind": "electron localised at the defect"}], "formation_energy_with_fermi_level_at_valence_band_top_eV": {"+1": -5.47, "0": 1.56}, "formation_energy_with_fermi_level_in_mid_gap_eV": -1.6, "growth_for_these_energies": {"favours_the_defect": "most", "chemical_potentials_from_elements_at_0_K_eV": {"Si": -1.42, "Ga": 0.0}, "in_equilibrium_with": ["elemental Ga", "solid SiF₄ from the Materials Project"]}, "unpaired_electrons": {"+1": 0, "0": 1}, "capture_of_a_carrier": {"charge_before": 0, "captures": "hole", "zero_phonon_line_eV": 7.04, "relaxation_energy_eV": 2.1, "mean_phonon_energy_meV": 60, "huang_rhys_factor": 34.7, "classical_barrier_to_nonradiative_capture_eV": 2.91, "emission_peak_if_radiative_eV": 4.94, "emission_width_at_300_K_eV": 0.92}}, "structure": {"cell": {"a": 4.936, "c": 13.1}, "sites": [["Ga", "6b", 0, 0, 0], ["F", "18e", 0.3805, 0, 0.25]], "relaxed_in": "r²SCAN", "starting_structure": "a measured one from the Crystallography Open Database"}, "ground_state": {"method": "r²SCAN", "program": "our DFT code", "energy_above_hull_meV_per_atom": 0, "magnetic_order": "none"}, "notes_on_the_results": {"notes": ["Aligned by the mean electrostatic potential, HSE06's valence-band top lies 1.13 eV below r²SCAN's, and its conduction-band bottom 0.41 eV above r²SCAN's, whose gap is 6.21 eV with the supercell's settings. Unless it is said below, a deep level stays put while those edges move, so its depth changes by that edge's shift.", "The formation energies and levels are from single points in our DFT code with r²SCAN, at the same k-point, on the structures that VASP relaxed: the perfect cell's and the defect's at charges of +1 and −1, and also as the trapped electron distorts it. The elements' energies are our DFT code's too, as the chemical potentials are. The structures, the spins, the orbitals that decide which states count and the relaxation that follows a capture are VASP's. So are r²SCAN's own gap and band edges above, and the energy by which the perfect crystal traps a carrier, which therefore compares only roughly with the energies here.", "At the level (+1/0) the electron is localised on a single Ga (one with 6 F neighbours). Its energy is taken from the orbital that it fills, in the distorted cell with that orbital empty, since r²SCAN would spread it out, and moves with the conduction-band bottom from r²SCAN to HSE06. It isn't known whether the defect can turn negative, since no starting structure put a second electron into the first one's distortion.", "At a charge of +1, it has 6 F at 1.71 Å, where Ga had 6 F at 1.89 Å. At a charge of 0 the defect has the localised electron. 54% of its orbital is on one Ga, with 13% in all on two F nearby. The Ga's 6 bonds to F, of 1.88 to 2.03 Å, lengthen by between 0.10 and 0.26 Å.", "At a charge of 0 the defect can capture a hole from the valence-band top, which frees 7.04 eV. The atoms then move, by 2.9 amu^½ Å in mass-weighted distance, and give 2.10 eV to phonons, so the emission peaks at 4.94 eV. Of that relaxation, 0.54 eV is the correction for the cell's size, mostly for the ions' polarisation beyond it. The motion and its forces are only those within the cell. By the forces that set off that motion, the phonons' mean energy is 60 meV, and so the Huang–Rhys factor is 35. That makes the band 0.84 eV wide at half its height in the cold, and 0.92 eV at 300 K. The two states' parabolas cross 2.9 eV up, which is the classical barrier to capture without light. Any error in HSE06's gap passes into these energies. Stiff modes rule the phonons' mean energy, so the Huang–Rhys factor is a lower bound. The hole is taken from its band's edge, though by this method it first traps itself in this crystal, by 1.77 eV, which would lower the zero-phonon line by as much. In our tests in GaN, this method's emission peaks were 0.15 to 0.9 eV too low.", "At a charge of −1 the extra electrons spread widely from each of the search's usual starting structures that settled in PBEsol, whose conduction band lies too low. So three distorted starting structures were relaxed again at a k-point where that band lies 0.72 eV higher. The lowest structure that kept those electrons localised was relaxed in r²SCAN at the usual k-point, and kept them there too.", "With the Fermi level at the valence-band top, the formation energy is 11.65 eV at a charge of −1. By these runs that charge is never stable, and in a larger cell the defect may not keep it.", "F₂ is taken as no richer than at 1000 K and 1 bar, and all else is at 0 K. With the Fermi level less than 5.47 eV above the valence-band top its energy is below zero, so it would form until it had pushed the Fermi level back.", "Only the nearest neighbours are listed, so longer bonds may be left out. HSE06 often makes so wide a gap too narrow, by a few tenths of an eV or, in the widest, by over 2 eV, so levels may lie further from one edge or both than is given, and one just inside the true gap may be missed. The edges' error also passes into the formation energies of charged states, and of those with a shallow or localised carrier."]}, "run_times": {"this_property": ["Our DFT code, r²SCAN single point (8 atoms, 100 k-points): 3 s on 4 vCPUs (AMD EPYC 9R45).", "Our DFT code, HSE06 single point with band energies (8 atoms, 4×4×4 k-mesh, bands at 2 k-points): 14 s on 16 vCPUs (Intel Xeon).", "Our DFT code, r²SCAN single point with band energies (8 atoms, 6×6×6 k-mesh, bands at 4 k-points): 5 s on 4 vCPUs (Intel Xeon).", "Our DFT code, r²SCAN DFPT Γ-point phonons, permittivity and Born charges with their ground state (8 atoms, 100 k-points, further k-points of its own for the field's response): 25 s on 4 vCPUs (AMD EPYC).", "pydefect, finite-size charge corrections, 14 runs: 1 to 4 s each on 4 vCPUs, summing to 32 s.", "Our DFT code, r²SCAN single point, 4 runs (64 atoms, 1 k-point): from 15 s to 17 s (charged cell) on 4 vCPUs (Intel Xeon), summing to 64 s.", "Our DFT code, r²SCAN single point with band energies (8 atoms, 6×6×6 k-mesh, bands at 18 k-points): 7 s on 4 vCPUs (Intel Xeon).", "Its runs, timed or not, include those on the perfect crystal, and any on an element, but not those behind its hull of competing phases."]}}